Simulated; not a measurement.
{"material": "amorphous W₇₄Pt₁₉Al₇", "family": "amorphous metals", "design": {"base": "W", "second": "Al", "second_percent": 7, "third": "Pt", "third_percent": 19, "fourth": null, "fourth_percent": 0}, "nominal_atomic_percent": {"Al": 7.0, "Pt": 19.0, "W": 74.0}, "method": "The learned potential PET-MAD-S 1.6 cooled 6 melts of about 100 atoms (starting temperature 3100 to 3700 K) at 34 to 370 K/ps, with its pressure corrected to DFT's, to 45% of their starting temperature, and then to 300 K in a few ps. r²SCAN then relaxed each glass's atoms and volume at 0 K. So fast a quench leaves more disorder than a real glass has, and the composition may really crystallise or unmix. VASP then calculated the cells in r²SCAN at one k-point, without spin. A cell counts as relaxed if no force is over 0.15 eV/Å. For the moduli, our DFT code relaxed the atoms of each cell further, to a tolerance of 0.01 eV/Å, in r²SCAN at one k-point, at VASP's volume and with spin treated as in VASP. In the cells that gave moduli, atoms moved by up to 0.71 Å, so some of the moduli are of a slightly different structure from the other values'. Our DFT code then relaxed the atoms again under each of six strains, at ±1%. A cell gives no moduli if an atom then moves by over 0.15 Å. The cells that stay elastic may be stiffer than the others. A standard error from two or three cells can be far too small. One k-point is coarse for a metal, so a finer mesh could move the moduli either way. The moduli are Voigt's averages, an upper bound. Neighbours are counted within the mean of their solid-angle shells, and their means are over the atoms. The mean bond length averages each kind of bond's median. The formation energy is from the elements' crystals and molecules, whose runs had their own cutoff and k-meshes, with no correction.", "check_against_measurements": {"summary": "Against measurements on amorphous metals, this method's mean error, and its root-mean-square error in a change, were: density 3% high and 9% (31 cases); Young's modulus 9% low and 17% (58 cases, and 2 with no value). Over amorphous materials of all sorts, they were 1% high and 2% for 50 bond lengths, and 1% high and 13% for 53 coordination numbers. No formation energy or thermal conductivity was compared. Magnetisations were compared almost only for alloys rich in Fe, Co and Ni. The spins start parallel, so a dilute alloy can keep a moment here and really be no ferromagnet, as Co₄₅Y₅₅ did, with 0.12 T. Moduli for which DFT relaxed the atoms under strain, as here, weren't compared with measurements. In those that were, a learned potential proposed how the atoms shift, which relaxes them less fully, and so gives stiffer values. So this record's method is probably further below measured moduli, on average, than that comparison shows.", "properties": {"density": {"bar": "missed, with an error in a change of 9%, against a bar of 5.5% and 80% for predicting no change", "least_change_taken_as_resolved": "10%"}, "Young's modulus": {"bar": "unchecked", "least_change_taken_as_resolved": "22%"}}}, "density_g_per_cm3": {"mean": 18.021, "standard_error": 0.071, "cells": 6}, "youngs_modulus_gpa": {"mean": 171.192, "standard_error": 8.408, "cells": 3}, "mean_coordination": {"mean": 12.413, "standard_error": 0.05, "cells": 6}, "mean_bond_length_angstrom": {"mean": 2.843, "standard_error": 0.002, "cells": 6}, "formation_energy_ev_per_atom": {"mean": 0.19, "standard_error": 0.01, "cells": 6}, "reuss_lower_bound_on_youngs_modulus_gpa": 150.114, "neighbours": {"Al": {"Al": {"number": 0.667, "median_distance_angstrom": 2.843}, "Pt": {"number": 2.881, "median_distance_angstrom": 2.585}, "W": {"number": 8.19, "median_distance_angstrom": 2.834}}, "Pt": {"Al": {"number": 1.061, "median_distance_angstrom": 2.585}, "Pt": {"number": 1.439, "median_distance_angstrom": 2.832}, "W": {"number": 9.211, "median_distance_angstrom": 2.82}}, "W": {"Al": {"number": 0.775, "median_distance_angstrom": 2.834}, "Pt": {"number": 2.365, "median_distance_angstrom": 2.82}, "W": {"number": 9.518, "median_distance_angstrom": 2.872}}}, "notes_on_the_results": {"remarks": ["4 of the 6 melts showed Bragg peaks at first, and ended amorphous only when cooled again, faster.", "Cell 1 gave no elastic constants. An atom moved by over 0.15 Å under a strain of 1%, which doesn't count as elastic.", "Cell 3 gave no elastic constants. An atom moved by over 0.15 Å under a strain of 1%, which doesn't count as elastic.", "Cell 6 gave no elastic constants. An atom moved by over 0.15 Å under a strain of 1%, which doesn't count as elastic."]}, "run_times": ["tight r²SCAN relaxation in our DFT code, 6 runs (98 to 102 atoms): 38 to 429 s each on 16 vCPUs (AMD EPYC, Intel Xeon).", "r²SCAN relaxations in our DFT code at a strain of each sign, 21 runs (98 to 102 atoms): 90 to 397 s each on 16 vCPUs (AMD EPYC, Intel Xeon)."]}